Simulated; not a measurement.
{"formula": "AlN", "space_group": "P6_3mc", "property": "point defect", "of": {"defect": "Hf on Al's site"}, "method": {"name": "HSE06 supercell at one k-point, with the atoms relaxed from where r²SCAN left them after a search in PBEsol, and corrected for its size, with r²SCAN's changes of energy in a larger supercell of 156 atoms", "program": "VASP 6.6.1, with our DFT code for the band gap and the permittivities, and pydefect 0.10.1 for the correction", "known_error": "Twenty donors' levels were 0.13 eV from measured ones on average, but the eight deeper than 0.1 eV were 0.3 off and the worst 1.2; those tests had no larger supercell and no relaxation in the hybrid. This method failed a later check on impurities of many sorts, though it would have passed without the cases in Ge. It missed 11 of 52 measured levels, and we allowed at most a fifth. With each missed one put at a band edge, it was off by 17% of the gap on average, and a guess of mid-gap by 24%. That leaves out 54 more, which it hadn't settled or hadn't been run for. Of the 33 in hosts other than Ge it missed 2, and was off by 9%, against that guess's 24%."}, "notes": ["Charges from +1 to −3 were calculated, in a supercell of 64 atoms whose images lie 9.6 Å apart. There, at one mean-value k-point, away from Γ, VASP relaxed 20 defect structures with PBEsol, and then, with r²SCAN, the best at each charge that the defect held. A relaxation stops, often at its first step in the second functional, once it is predicted to gain under 4 meV more in the first or 8 meV in the second, and that gain is counted. One that runs out of steps may have up to 50 meV left. The size correction (after Kumagai and Oba) uses a static permittivity of 7.7 to 9.1 by axis.", "Where Hf has a partly filled d or f shell, its levels are less sure, since its starting structures and spins are r²SCAN's, and a hybrid too can misplace such a shell.", "Only the nearest neighbours are listed, so longer bonds may be left out.", "The remaining notes are on the crystal's structure and ground state.", "The gap in r²SCAN is typically 20 to 30% too narrow, by our tests."], "caution": "Some of these results are doubtful; see the notes after them.", "values": {"host_band_gap_eV": 5.6, "stable_charges": [1, 0], "further_charges_may_be_stable": true, "transition_levels": [{"charges": "+1/0", "above_valence_band_eV": 4.96, "below_conduction_band_eV": 0.64}], "capture_of_a_carrier": {"charge_before": 0, "captures": "hole", "zero_phonon_line_eV": 4.96, "relaxation_energy_eV": 0.97, "mean_phonon_energy_meV": 74, "huang_rhys_factor": 13.1, "classical_barrier_to_nonradiative_capture_eV": 4.12, "emission_peak_if_radiative_eV": 3.99, "emission_width_at_300_K_eV": 0.67}}, "structure": {"cell": {"a": 3.107, "c": 4.979}, "sites": [["Al", "2b", "1/3", "2/3", 0], ["N", "2b", "1/3", "2/3", 0.3816]], "relaxed_in": "r²SCAN", "starting_structure": "a measured one from the Crystallography Open Database"}, "ground_state": {"method": "r²SCAN", "program": "our DFT code", "energy_above_hull_meV_per_atom": 0, "magnetic_order": "none"}, "notes_on_the_results": {"notes": ["VASP then relaxed the perfect cell and six of the defect's structures in HSE06, on the same lattice. The perfect cell's atoms hardly moved. The valence-band top is the perfect cell's highest level, moved by r²SCAN's step from its k-point to the true top, and the gap of 5.6 eV is HSE06's by our DFT code.", "With r²SCAN, VASP also relaxed the states that are stable or nearly so in a larger supercell, of 156 atoms whose images lie 12.3 Å apart, and corrected them likewise. That changed their energies by −0.03 eV at +1 and −0.02 eV at 0. HSE06 wasn't run in that cell, and its energies at those charges are given the same changes.", "As the Fermi level rises through the gap, the defect's charge goes from +1 to 0. (+1/0) lies 4.96 eV above the valence-band top and 0.64 eV below the conduction-band bottom. No negative state was found to be stable in the gap (but no starting structure put a second electron into the first one's distortion).", "Counting from the valence-band top, the study from r²SCAN's energies, in the same gap, has (+1/0) at 4.53 eV. That study's energy at a charge of 0 isn't plain r²SCAN's, whose self-interaction tends to spread a carrier. The trapped electron's energy is taken from its orbital, as calculated in the same structure without that carrier. Not all of that study's levels are settled.", "At a charge of +1, it has 4 N at 2.01 to 2.04 Å, where Al had 4 N at 1.89 Å. At a charge of 0, with one unpaired electron and 66% of the atoms' spin on one Hf, it has 4 N at 2.01 to 2.11 Å, where Al had 4 N at 1.89 Å.", "The defect's own relaxation in HSE06 gained 0.00 eV at +1, 0.01 eV at 0, 0.01 eV at −1, 0.01 eV at −2 and 0.01 eV at −3. With self-interaction taken out, the study in r²SCAN traps an electron 1.07 eV from the conduction-band bottom, at a charge of 0. Methods can differ by half an eV or more on such a carrier, even on one structure.", "At a charge of 0 the defect can capture a hole from the valence-band top, which frees 4.96 eV. The atoms then move, by 2.0 amu^½ Å in mass-weighted distance, and give 0.97 eV to phonons, so the emission peaks at 3.99 eV. Of that relaxation, 0.26 eV is the correction for the cell's size, mostly for the ions' polarisation beyond it. The motion and its forces are only those within the cell. By the forces that set off that motion, the phonons' mean energy is 74 meV, and so the Huang–Rhys factor is 13. That makes the band 0.63 eV wide at half its height in the cold, and 0.67 eV at 300 K. The two states' parabolas cross 4.1 eV up, which is the classical barrier to capture without light. Any error in HSE06's gap passes into these energies. Stiff modes rule the phonons' mean energy, so the Huang–Rhys factor is a lower bound. In our one test, HSE06 put the emission of C in GaN 0.6 eV too low.", "HSE06 often makes so wide a gap too narrow, by a few tenths of an eV or, in the widest, by over 2 eV, so levels may lie further from one edge or both than is given, and one just inside the true gap may be missed.", "The remaining notes are on the crystal's structure and ground state.", "Only estimates put some other structures of this formula higher, so one may still be lower. They rest partly on a stored DFT result in our DFT code's r²SCAN, and partly on structures that a learned potential relaxed, and DFT didn't."]}, "run_times": {"this_property": ["Our DFT code, r²SCAN single point (4 atoms, 320 k-points): 4 s on 4 vCPUs (AMD EPYC).", "Our DFT code, HSE06 single point (4 atoms, 144 k-points): 3 s on 16 vCPUs (AMD EPYC).", "Our DFT code, r²SCAN single point with band energies (4 atoms, 600 k-points, bands at 4 k-points): 4 s on 4 vCPUs (AMD EPYC).", "Our DFT code, r²SCAN DFPT Γ-point phonons, permittivity and Born charges with their ground state (4 atoms, 320 k-points, 320-point k-mesh for the density and further k-points of its own for the field's response): 8 s on 4 vCPUs (Intel Xeon).", "pydefect, finite-size charge corrections, 38 runs: 2 to 3 s each on 4 vCPUs, summing to 81 s.", "Its runs, timed or not, include those on the perfect crystal, and the semilocal search for the defect's structures."]}}